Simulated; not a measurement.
{"series": "Permittivity and gap: Ruddlesden–Popper A₃Zr₂O₇, stress-free", "what_changes": "A", "about": "These values are gathered from the members' own records, and the series may have further members that aren't given here. A pair of members is compared in the methods that have both. The methods disagree on it if two put it in opposite orders, each by more than any stated margin, and it's otherwise too close to tell if one is within that margin. Signs are counted likewise. A percentage is null where the mean size is within the margin. Agreement between methods doesn't show that they're right.", "quantities": [{"quantity": "1000 over the mean static permittivity", "methods_and_checks": ["DFT in VASP at 0 K, in small ordered cells, from structures that the learned potential PET-MAD proposed. Each functional has its own relaxations. A ferroelectric cell's permittivity is that of one frozen domain. So a dopant or strain that makes it more polar can lower it here, and yet raise it at room temperature, by bringing the Curie point nearer. No such permittivity has a check against measurements. Of the checks against measurements that bear on such cells, r²SCAN+rVV10 passed 2 and missed none, as the members' records say."], "members": [{"member": "Ba", "note": "Its own record lists a doubt.", "r²SCAN+rVV10": 27.7, "PBEsol": 23.0, "LDA": 25.5}, {"member": "Ca", "note": "By formal charges, its ions' shifts give a polarisation in µC/cm² of 15.3 in r²SCAN+rVV10, 15.6 in PBEsol and 16.3 in the LDA.", "r²SCAN+rVV10": 42.3, "PBEsol": 39.1, "LDA": 42.6}, {"member": "Sr", "note": "By formal charges, its ions' shifts give a polarisation in µC/cm² of 5.4 in r²SCAN+rVV10, 6.7 in PBEsol and 7 in the LDA.", "r²SCAN+rVV10": 37.4, "PBEsol": 35.6, "LDA": 39.1}], "agreement": {"margin": 0.5, "all methods": {"on_each_member's_sign": {"agree": 3, "disagree": 0}, "on_each_pair's_order": {"agree": 3, "disagree": 0}}, "PBEsol against r²SCAN+rVV10": {"on_each_member's_sign": {"agree": 3, "disagree": 0}, "on_each_pair's_order": {"agree": 3, "disagree": 0}, "mean_difference": -3.23, "mean_absolute_difference_as_percent_of_the_mean_size": 9.0, "mean_absolute_difference_in_changes_between_members_as_percent_of_their_mean_size": 19.9}, "LDA against r²SCAN+rVV10": {"on_each_member's_sign": {"agree": 3, "disagree": 0}, "on_each_pair's_order": {"agree": 3, "disagree": 0}, "mean_difference": -0.0667, "mean_absolute_difference_as_percent_of_the_mean_size": 3.9, "mean_absolute_difference_in_changes_between_members_as_percent_of_their_mean_size": 26.7}}}, {"quantity": "the permittivity between fields of ±1 MV/cm along the most polarisable axis", "methods_and_checks": ["DFT in VASP at 0 K, in small ordered cells, from structures that the learned potential PET-MAD proposed. Each functional has its own relaxations. For such cells it has no check against measurements."], "members": [{"member": "Ba", "note": "Its own record lists a doubt.", "r²SCAN+rVV10": 42.0, "PBEsol": 51.3, "LDA": 46.5}, {"member": "Ca", "r²SCAN+rVV10": 25.2, "PBEsol": 27.1, "LDA": 24.5}, {"member": "Sr", "r²SCAN+rVV10": 30.9, "PBEsol": 32.4, "LDA": 29.1}], "agreement": {"margin": 1.3, "all methods": {"on_each_member's_sign": {"agree": 3, "disagree": 0}, "on_each_pair's_order": {"agree": 3, "disagree": 0}}, "PBEsol against r²SCAN+rVV10": {"on_each_member's_sign": {"agree": 3, "disagree": 0}, "on_each_pair's_order": {"agree": 3, "disagree": 0}, "mean_difference": 4.23, "mean_absolute_difference_as_percent_of_the_mean_size": 12.9, "mean_absolute_difference_in_changes_between_members_as_percent_of_their_mean_size": 46.4}, "LDA against r²SCAN+rVV10": {"on_each_member's_sign": {"agree": 3, "disagree": 0}, "on_each_pair's_order": {"agree": 3, "disagree": 0}, "mean_difference": 0.667, "mean_absolute_difference_as_percent_of_the_mean_size": 7.1, "mean_absolute_difference_in_changes_between_members_as_percent_of_their_mean_size": 37.5}}}, {"quantity": "the gap, in eV", "methods_and_checks": ["DFT in VASP at 0 K, in small ordered cells, from structures that the learned potential PET-MAD proposed. Each functional has its own relaxations, but for the hybrids and any G₀W₀, which are on the r²SCAN+rVV10 structures. Of the checks against measurements that bear on such cells, HSE06 passed 1 and missed none, as the members' records say."], "members": [{"member": "Ba", "note": "Its own record lists a doubt.", "r²SCAN+rVV10": 3.72, "PBEsol": 3.18, "LDA": 3.18, "HSE06": 4.72, "dielectric-dependent hybrid": 5.13}, {"member": "Ca", "r²SCAN+rVV10": 4.58, "PBEsol": 4.02, "LDA": 4.04, "HSE06": 5.7, "dielectric-dependent hybrid": 6.25}, {"member": "Sr", "r²SCAN+rVV10": 4.34, "PBEsol": 3.78, "LDA": 3.8, "HSE06": 5.4, "dielectric-dependent hybrid": 5.96}], "agreement": {"margin": 0.02, "all methods": {"on_each_member's_sign": {"agree": 3, "disagree": 0}, "on_each_pair's_order": {"agree": 3, "disagree": 0}}, "PBEsol against r²SCAN+rVV10": {"on_each_member's_sign": {"agree": 3, "disagree": 0}, "on_each_pair's_order": {"agree": 3, "disagree": 0}, "mean_difference": -0.553, "mean_absolute_difference_as_percent_of_the_mean_size": 13.1, "mean_absolute_difference_in_changes_between_members_as_percent_of_their_mean_size": 2.3}, "LDA against r²SCAN+rVV10": {"on_each_member's_sign": {"agree": 3, "disagree": 0}, "on_each_pair's_order": {"agree": 3, "disagree": 0}, "mean_difference": -0.54, "mean_absolute_difference_as_percent_of_the_mean_size": 12.8, "mean_absolute_difference_in_changes_between_members_as_percent_of_their_mean_size": 0.0}, "HSE06 against r²SCAN+rVV10": {"on_each_member's_sign": {"agree": 3, "disagree": 0}, "on_each_pair's_order": {"agree": 3, "disagree": 0}, "mean_difference": 1.06, "mean_absolute_difference_as_percent_of_the_mean_size": 25.2, "mean_absolute_difference_in_changes_between_members_as_percent_of_their_mean_size": 14.0}, "dielectric-dependent hybrid against r²SCAN+rVV10": {"on_each_member's_sign": {"agree": 3, "disagree": 0}, "on_each_pair's_order": {"agree": 3, "disagree": 0}, "mean_difference": 1.57, "mean_absolute_difference_as_percent_of_the_mean_size": 37.2, "mean_absolute_difference_in_changes_between_members_as_percent_of_their_mean_size": 30.2}}}]}